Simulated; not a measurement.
{"formula": "NaCu(IO3)3", "space_group": "P-1", "property": "band gap", "method": {"name": "HSE06, without phonons or spin–orbit coupling, but for the values that name the coupling", "program": "dft", "known_error": "In our tests on nine magnetic oxides of copper, HSE06's gap was always wider than the measured one, by 1.4 eV on average."}, "notes": ["The least direct gap is taken within one spin.", "HSE06's band edges were sought on its k-mesh, at points where the ground state's bands lie at or near their edges, and where its own levels pointed to a narrower gap. So a place that symmetry doesn't fix is usually taken from those bands, and is only rough.", "Excitations within a partly filled d shell can absorb light far below this gap.", "That is with the moments along c, and is only an estimate, since a magnet's band edges may be other states in the two methods.", "Coordinates of k are in the reciprocal axes of the conventional cell.", "The remaining notes are on the crystal's structure and ground state.", "r²SCAN can choose the wrong magnetic order, or give one to a crystal that really has none."], "structure": {"cell": {"a": 7.288, "b": 7.725, "c": 8.234, "alpha": 70.19, "beta": 73.09, "gamma": 81.11}, "sites": [["Na", "2i", 0.306, 0.2078, 0.137], ["Cu", "1a", 0, 0, 0], ["Cu", "1b", 0, 0, 0.5], ["I", "2i", 0.2341, 0.6372, 0.7945], ["I", "2i", 0.267, 0.7305, 0.2386], ["I", "2i", 0.2995, 0.2173, 0.5934], ["O", "2i", 0.0554, 0.8303, 0.7941], ["O", "2i", 0.0983, 0.2116, 0.7914], ["O", "2i", 0.1542, 0.1998, 0.4511], ["O", "2i", 0.2232, 0.5416, 0.0307], ["O", "2i", 0.241, 0.8637, 0.3942], ["O", "2i", 0.2523, 0.935, 0.0449], ["O", "2i", 0.3033, 0.4624, 0.5116], ["O", "2i", 0.4507, 0.7644, 0.7123], ["O", "2i", 0.4733, 0.2934, 0.8215]], "relaxed_in": "r²SCAN", "starting_structure": "a calculated one from the Materials Project"}, "values": {"band_gap_eV": 3.66, "gap_type": "between opposite spins", "valence_top_at": "zone-boundary point k = (0.5, 0, 0)", "conduction_bottom_at": "zone-boundary point k = (0, 0.5, 0)", "least_direct_gap_eV": 3.88, "least_direct_gap_at": "near k = (−0.03, 0.41, 0.26)", "band_gap_with_spin_orbit_eV": 3.65, "sizes_of_the_largest_moments_within_atomic_spheres_μB": {"Cu": 0.77}}, "ground_state": {"method": "r²SCAN", "program": "dft", "energy_above_hull_meV_per_atom": 0, "band_gap_eV": 1.17, "band_gap_with_spin_orbit_eV": 1.16, "magnetic_order": "ferrimagnetic"}, "notes_on_the_results": {"notes": ["The valence top is in the spin of the negative moments, and the conduction bottom in the other.", "The gap with spin–orbit coupling is HSE06's, less the 0.01 eV that the coupling takes from the gap in r²SCAN on this structure.", "The remaining notes are on the crystal's structure and ground state.", "Its opposed Cu moments are equal, as in an antiferromagnet, and it counts as ferrimagnetic only because no symmetry relates their sites."]}, "run_times": {"this_property": ["HSE06 single point with band energies (28 atoms, 18 k-points, bands at 8 k-points, spin-polarised): 2.2 min on 16 vCPUs (AMD EPYC)."]}}